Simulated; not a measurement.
{"formula": "CaV2O6", "space_group": "C2/m", "property": "point defect", "of": {"defect": "Li on Ca's site"}, "method": {"name": "r²SCAN supercell at one k-point, searched from several starting structures in PBEsol, corrected for its size, and set against HSE06's band edges", "program": "VASP 6.6.1, with our DFT code for the band edges and the permittivity, and pydefect 0.10.1 for the correction", "known_error": "Twenty-four acceptors' levels were 0.26 eV from measured ones on average, and mostly too deep, and localised holes were up to 0.8 eV too deep; formation energies were 0.5 eV off for Schottky and Frenkel pairs, nearly all in halides, and a like calculation of neutral oxygen vacancies was 0.8 eV off."}, "notes": ["Charges from +1 to −1 were calculated, in a supercell of 54 atoms whose images lie 9.5 Å apart. There, at one mean-value k-point, away from Γ, VASP relaxed nine defect structures with PBEsol, and then, with r²SCAN, the best at each charge that the defect held. A relaxation stops, often at its first step in the second functional, once it is predicted to gain under 4 meV more in the first or 8 meV in the second, and that gain is counted. One that runs out of steps may have up to 50 meV left. The size correction (after Kumagai and Oba) uses a static permittivity of 7.4 to 17.5 by axis.", "Only the nearest neighbours are listed, so longer bonds may be left out. In such a compound of V, HSE06's gap may be too wide as well as too narrow, and the levels' depths err with it. The edges' error also passes into the formation energies of charged states, and of those with a shallow or localised carrier.", "The remaining notes are on the crystal's structure and ground state.", "In our tests on thirteen oxides of pentavalent V, the gap in r²SCAN was from 13% narrower than the measured one to 30% wider, and more often wider."], "caution": "Some of these results are doubtful; see the notes after them.", "structure": {"cell": {"a": 10.114, "b": 3.636, "c": 7.131, "beta": 103.5}, "sites": [["Ca", "2a", 0, 0, 0], ["V", "4i", 0.2362, 0, 0.6712], ["O", "4i", 0.0902, 0, 0.7284], ["O", "4i", 0.246, 0, 0.3964], ["O", "4i", 0.3601, 0, 0.874]], "relaxed_in": "r²SCAN", "starting_structure": "a calculated one from the Materials Project"}, "values": {"host_band_gap_eV": 4.51, "stable_charges": [0, -1], "further_charges_may_be_stable": true, "transition_levels": [{"charges": "0/-1", "above_valence_band_eV": 1.06, "below_conduction_band_eV": 3.45, "kind": "hole localised at the defect"}], "formation_energy_with_fermi_level_at_valence_band_top_eV": {"0": 2.31, "-1": 3.36}, "formation_energy_with_fermi_level_in_mid_gap_eV": 1.11, "growth_for_these_energies": {"favours_the_defect": "most", "chemical_potentials_from_elements_at_0_K_eV": {"Li": -3.41, "Ca": -6.86}, "in_equilibrium_with": ["O₂ gas at 1000 K and 1 bar", "solid LiVO₃ from the Materials Project", "solid Li₅V₁₂O₃₂ from the Materials Project"]}, "unpaired_electrons": {"0": 1, "-1": 0}, "capture_of_a_carrier": {"charge_before": 0, "captures": "electron", "zero_phonon_line_eV": 3.45, "relaxation_energy_eV": 0.92, "mean_phonon_energy_meV": 71, "huang_rhys_factor": 12.9, "classical_barrier_to_nonradiative_capture_eV": 1.72, "emission_peak_if_radiative_eV": 2.52, "emission_width_at_300_K_eV": 0.64}}, "ground_state": {"method": "r²SCAN", "program": "our DFT code", "energy_above_hull_meV_per_atom": 0, "magnetic_order": "none"}, "notes_on_the_results": {"notes": ["Aligned by the mean electrostatic potential, HSE06's valence-band top lies 0.72 eV below r²SCAN's, and its conduction-band bottom 0.63 eV above r²SCAN's, whose gap is 3.16 eV with the supercell's settings. Unless it is said below, a deep level stays put while those edges move, so its depth changes by that edge's shift.", "At the level (0/−1) the hole is localised on a pair of O that were 2.70 Å apart. Its energy is taken from the orbital that it empties, in the distorted cell with that orbital filled, since r²SCAN would spread it out, and moves with the valence-band top from r²SCAN to HSE06. It isn't known whether the defect can turn positive, since no starting structure put a second hole into the first one's distortion.", "At a charge of −1, it has 6 O at 2.19 to 2.35 Å, where Ca had 6 O at 2.34 Å. At a charge of 0 the defect has the localised hole. It is shared by two O, which close from 2.70 to 2.53 Å and hold 56% and 33% of its orbital.", "At a charge of 0 the defect can capture an electron from the conduction-band bottom, which frees 3.45 eV. The atoms then move, by 2.1 amu^½ Å in mass-weighted distance, and give 0.92 eV to phonons, so the emission peaks at 2.52 eV. Of that relaxation, 0.35 eV is the correction for the cell's size, mostly for the ions' polarisation beyond it. The motion and its forces are only those within the cell. By the forces that set off that motion, the phonons' mean energy is 71 meV, and so the Huang–Rhys factor is 13. That makes the band 0.61 eV wide at half its height in the cold, and 0.64 eV at 300 K. The two states' parabolas cross 1.7 eV up, which is the classical barrier to capture without light. Any error in HSE06's gap passes into these energies. Stiff modes rule the phonons' mean energy, so the Huang–Rhys factor is a lower bound. The electron is taken from its band's edge, though by this method it first traps itself in this crystal, by 0.58 eV, which would lower the zero-phonon line by as much. In our tests in GaN, this method's emission peaks were 0.15 to 0.9 eV too low.", "These further numbers aren't settled. A state at a charge of +1 isn't counted, since this method can't put a further, loosely held hole on the same footing as the trapped first one. If it is counted, then by r²SCAN's own states, at +1, 0 and −1, without the trapped one, (+1/−1) lies 0.35 eV above the valence-band top.", "By this method a hole also traps itself in the perfect crystal, by 0.50 eV, so no more than the rest of its depth binds it to the defect.", "O₂ is taken as no richer than at 1000 K and 1 bar, and all else is at 0 K. With the Fermi level less than 1.14 eV below the conduction-band bottom its energy is below zero, so it would form until it had pushed the Fermi level back.", "The remaining notes are on the crystal's structure and ground state.", "Only estimates put some other structures of this formula higher, so one may still be lower. They rest partly on stored DFT results in our DFT code's r²SCAN and our DFT code's r²SCAN+rVV10, shifted by a fit to the scale of our DFT code's r²SCAN, and partly on a structure that a learned potential relaxed, and DFT didn't."]}, "run_times": {"this_property": ["Our DFT code, r²SCAN single point (9 atoms, 100 k-points): 4 s on 4 vCPUs (AMD EPYC 9R45).", "Our DFT code, HSE06 single point with band energies (9 atoms, 50 k-points, bands at 4 k-points): 35 s on 16 vCPUs (AMD EPYC).", "Our DFT code, r²SCAN single point with band energies (9 atoms, 162 k-points, bands at 4 k-points): 9 s on 4 vCPUs (AMD EPYC).", "Our DFT code, r²SCAN DFPT Γ-point phonons, permittivity and Born charges with their ground state (9 atoms, 100 k-points, 100-point k-mesh for the density and further k-points of its own for the field's response): 62 s on 4 vCPUs (Intel Xeon Platinum 8488C).", "pydefect, finite-size charge corrections, 15 runs: 2 to 3 s each on 4 vCPUs (AMD EPYC), summing to 34 s.", "Its runs, timed or not, include those on the perfect crystal, and any on an element, but not those behind its hull of competing phases."]}}